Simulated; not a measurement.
{"formula": "AuCl", "space_group": "I4_1/amd", "property": "point defect", "of": {"defect": "Se on Cl's site"}, "method": {"name": "DD-RSH-CAM supercell at one k-point, with the atoms held where r²SCAN+rVV10 left them after a search in PBEsol, and corrected for its size", "program": "VASP 6.6.1, with our DFT code for the band gap and the permittivities, and pydefect 0.10.1 for the correction", "known_error": "Four deep acceptors' levels were 0.4 to 1.2 eV deeper than measured."}, "notes": ["Charges from +1 to −1 were calculated, in a supercell of 48 atoms whose images lie 10.9 Å apart. There, at one mean-value k-point, away from Γ, VASP relaxed nine defect structures with PBEsol, and then, with r²SCAN+rVV10, the best at each charge that the defect held. A relaxation stops, often at its first step in the second functional, once it is predicted to gain under 4 meV more in the first or 8 meV in the second, and that gain is counted. One that runs out of steps may have up to 50 meV left. The size correction (after Kumagai and Oba) uses a static permittivity of 5.6 to 5.7 by axis.", "Only the nearest neighbours are listed, so longer bonds may be left out.", "The remaining notes are on the crystal's structure and ground state.", "In our tests on compounds of Rh, Ir, Pd, Pt or Au with oxygen or a halogen, the gap in r²SCAN+rVV10 was typically 30 to 50% narrower than HSE06's, which may itself be too wide.", "With spin–orbit coupling a gap in r²SCAN+rVV10 is usually too narrow, so it needn't be nearer the real one than the gap without."], "values": {"host_band_gap_eV": 3.03, "stable_charges": [0, -1], "transition_levels": [{"charges": "0/-1", "above_valence_band_eV": 1.69, "below_conduction_band_eV": 1.34}]}, "structure": {"origin_choice": 2, "cell": {"a": 6.723, "c": 8.588}, "sites": [["Au", "8c", 0, 0, 0], ["Cl", "8e", 0, 0.25, 0.1844]], "relaxed_in": "r²SCAN+rVV10", "starting_structure": "a calculated one from the Materials Project"}, "ground_state": {"method": "r²SCAN+rVV10", "program": "our DFT code", "energy_above_hull_meV_per_atom": 9, "magnetic_order": "none"}, "notes_on_the_results": {"notes": ["VASP then ran DD-RSH-CAM on three of the defect's structures and on the perfect cell, with the atoms held. Those are the states that were stable in r²SCAN or might become so, and the hybrid hasn't tested any other charge. The valence-band top is the perfect cell's highest level, moved by r²SCAN's step from its k-point to the true top, and the gap of 3.0 eV is DD-RSH-CAM's by our DFT code. These values leave out spin–orbit coupling, which narrows the ground state's gap by 0.36 eV. DD-RSH-CAM's share of exact exchange falls from 100% at short range to 19% at long range, which is the inverse of the crystal's electronic permittivity, and is half way between at 0.4 Å. Where a band edge is made of d levels whose shell isn't full, DD-RSH-CAM's gap can be far too wide: by 1 to 3 eV in the monoxides from MnO to NiO (Liu et al., 2020, J. Phys.: Condens. Matter 32, 015502). In our tests it is 0.7 eV too wide in TiO₂, whose shell is empty, and in LiCoO₂, whose cobalt has no moment, it is 6.5 eV where HSE06 gives 4.2.", "As the Fermi level rises through the gap, the defect's charge goes from 0 to −1. (0/−1) lies 1.69 eV above the valence-band top and 1.34 eV below the conduction-band bottom. No positive state was found to be stable in the gap (though the crossing (+1/0) lies only 0.46 eV inside the valence band).", "Counting from the valence-band top, the study from r²SCAN+rVV10's energies, in HSE06's gap of 2.1 eV, has (0/−1) at 1.12 eV. That puts (0/−1) 1.03 eV below HSE06's conduction-band bottom.", "At a charge of −1, it has 2 Au at 2.38 Å, where Cl had 2 Au at 2.31 Å. At a charge of 0, with one unpaired electron and 75% of the atoms' spin on one Se, it has 2 Au at 2.34 Å, where Cl had 2 Au at 2.31 Å."]}, "run_times": {"this_property": ["Our DFT code, r²SCAN DFPT permittivity and Born charges with their ground state (8 atoms, 72 k-points, 6×6×6 k-mesh for the density and further k-points of its own for the field's response): 85 s on 4 vCPUs (AMD EPYC).", "Our DFT code, RPA@r²SCAN dielectric matrix at one q-point with its ground state (8 atoms, 4 k-points, 810 empty bands, 150 eV screening cutoff): 9 s on 16 vCPUs (AMD EPYC).", "Our DFT code, DD-RSH-CAM single point (8 atoms, 75 k-points): 25 s on 16 vCPUs (AMD EPYC).", "Our DFT code, DD-RSH-CAM's screened stand-in single point with band energies (8 atoms, 75 k-points, bands at 1 k-point): 30 s on 16 vCPUs (AMD EPYC).", "Our DFT code, r²SCAN single point, 2 runs (8 atoms): 6 s (75 k-points) and 8 s (192 k-points) on 4 vCPUs (AMD EPYC).", "Our DFT code, r²SCAN single point with band energies, 2 runs (8 atoms, 75 k-points): 6 s (bands at 3 k-points) and 9 s (bands at 59 k-points) on 4 vCPUs (AMD EPYC).", "Our DFT code, HSE06 single point with band energies (8 atoms, 75 k-points, bands at 1 k-point): 33 s on 16 vCPUs (AMD EPYC).", "Our DFT code, r²SCAN single point with band energies (8 atoms, 5×5×5 k-mesh, bands at 4 k-points): 6 s on 4 vCPUs (AMD EPYC).", "Our DFT code, r²SCAN DFPT Γ-point phonons, permittivity and Born charges with their ground state (8 atoms, 72 k-points, 6×6×6 k-mesh for the density and further k-points of its own for the field's response): 42 s on 16 vCPUs (AMD EPYC).", "pydefect, finite-size charge corrections, 11 runs: 2 to 3 s each on 4 vCPUs, summing to 27 s.", "Its runs, timed or not, include those on the perfect crystal, and the semilocal search for the defect's structures."]}}